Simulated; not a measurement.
{"formula": "CaPtGe2Si", "space_group": "I4mm", "property": "plasma frequency and Fermi velocity", "method": {"name": "r²SCAN", "program": "The DFT code and BoltzTraP2 26.3.1", "known_error": "In our tests on 28 metals, its plasma frequencies missed the measured ones by 13% in the median and were mostly too high, most of all in the magnets Fe and FeSn, at 1.7 and 2.6 times the measured."}, "notes": ["BoltzTraP2 interpolated the bands from 180 irreducible k-points. The sums over the Fermi surface are at 300 K, without spin–orbit coupling. The plasma frequency is Drude's, unscreened. All electrons are taken to have one mean free path λ, which isn't calculated. Correlations that make electrons heavier are left out."], "structure": {"cell": {"a": 4.371, "c": 9.938}, "sites": [["Ca", "2a", 0, 0, 0], ["Pt", "2a", 0, 0, 0.366], ["Ge", "4b", 0, 0.5, 0.2421], ["Si", "2a", 0, 0, 0.5997]], "relaxed_in": "r²SCAN", "starting_structure": "a calculated one from the Open Quantum Materials Database"}, "values": {"plasma_frequency_eV": 4.99, "rms_fermi_velocity_1e5_m_per_s": 7.84, "resistivity_times_mean_free_path_1e-16_ohm_m2": 16.4, "lowest_plasma_frequency_eV": 4.67, "highest_plasma_frequency_eV": 5.14, "resistivity_times_mean_free_path_along_best_axis_1e-16_ohm_m2": 16.0, "resistivity_times_mean_free_path_along_worst_axis_1e-16_ohm_m2": 17.2}, "ground_state": {"method": "r²SCAN", "program": "dft", "energy_above_hull_meV_per_atom": 77, "magnetic_order": "none"}, "notes_on_the_results": {"notes": ["The plasma frequency is 5.14 eV in the ab plane and 4.67 along c, with a root mean square of 4.99. On their own k-mesh, these sums have 0.29 states per eV and atom at the Fermi level.", "The resistivity times λ is 16.0 × 10⁻¹⁶ Ω m² in the ab plane and 17.2 along c, with a harmonic mean of 16.4."]}, "run_times": {"this_property": ["r²SCAN single point with band energies, 3 runs (5 atoms, 512 k-points): from 14 s (bands at 89 k-points) to 30 s (bands at 320 k-points) on 4 vCPUs (AMD EPYC), summing to 64 s.", "BoltzTraP2, band interpolation and Boltzmann transport, 2 runs (5 atoms, 4 bands): 9 s (89 irreducible k-points) and 9 s (180 irreducible k-points) on 4 vCPUs (AMD EPYC).", "Together these used 5.5 vCPU-minutes."]}}